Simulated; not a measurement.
{"formula": "Ca2Sn", "space_group": "Pnma", "property": "self-trapping of a carrier as a small polaron", "of": {"carrier": "hole"}, "method": {"name": "r²SCAN supercell at one k-point, searched from several distortions in PBEsol, with the carrier's self-interaction avoided by taking its energy from an orbital of the distorted, neutral cell and its forces from a run with a twentieth of it", "program": "VASP 6.6.1, with our DFT code for the permittivities", "known_error": "In 34 cases in oxides and halides, of which only three were free holes, it agreed with measurement on whether a carrier traps itself."}, "notes": ["The supercell has 48 atoms, and its images lie 12.4 Å apart. In that cell, at one mean-value k-point, away from Γ, VASP relaxed three starting distortions with PBEsol, in which none bound the hole, and then the likeliest of them with r²SCAN. In r²SCAN, at that k-point, the undistorted cell's highest filled orbital is 68% on Sn and 32% on Ca, counting only what lies within spheres about the atoms.", "A starting distortion around a single atom was calculated for Sn and Ca.", "The values leave out spin–orbit coupling."], "caution": "The crystal's structure or ground state is in some doubt; see the notes after the results.", "values": {"trapping_energy_eV": 0.0}, "structure": {"cell": {"a": 7.926, "b": 5.067, "c": 9.532}, "sites": [["Ca", "4c", 0.0216, 0.25, 0.1839], ["Ca", "4c", 0.1574, 0.25, 0.5715], ["Sn", "4c", 0.2508, 0.25, 0.8921]], "relaxed_in": "r²SCAN", "starting_structure": "a calculated one from the Materials Project"}, "ground_state": {"method": "r²SCAN", "program": "our DFT code", "energy_above_hull_meV_per_atom": 0, "magnetic_order": "none"}, "notes_on_the_results": {"notes": ["No self-trapped hole was found. From the likeliest starting structure it spread too far to count as localised in both functionals, even when the forces that it exerts on the atoms were artificially increased. So the trapping energy is given as 0. A large polaron, wider than the cell, isn't ruled out.", "The remaining notes are on the crystal's structure and ground state.", "In r²SCAN, a gap as narrow as this crystal's is often half the real one, or less."]}, "run_times": {"this_property": ["Our DFT code, r²SCAN single point (12 atoms, 45 k-points): 11 s on 4 vCPUs (AMD EPYC).", "Our DFT code, r²SCAN DFPT permittivity and Born charges with their ground state (12 atoms, 45 k-points): 3.5 min on 16 vCPUs (AMD EPYC).", "Our DFT code, r²SCAN DFPT Γ-point phonons with their ground state (12 atoms, 45 k-points): 17 min on 16 vCPUs (AMD EPYC)."]}}